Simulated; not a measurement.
{"formula": "Li2Cd5O5", "space_group": "C2/m", "property": "orbital make-up of the electronic states", "method": {"name": "r²SCAN, with Löwdin's projections of the states", "program": "our DFT code", "known_error": "In our tests on 61 crystals, our DFT code and VASP agreed within 0.05 eV on a centre and 1 point on a share nine times in ten, but another choice of orbitals often changes a share by 10 to 60% of itself, and typically moves a centre by 0.1 eV, or by 0.3 for an early metal's d and 0.7 for a metal's p."}, "notes": ["Our DFT code projects the states on free atoms' orbitals, made orthogonal by Löwdin's method, and our own script averages over energy, so counts and shares are approximate.", "A shell's centre is the mean energy of the middle 80% of its filled states, over all its element's atoms, and its marks are the means around their 10% and 90% points. Its count includes its share of the bonds, so a formally empty shell has one too.", "What a shell has below the lowest energy that is counted, as in the 2s bands of N, O and F, is left out, so its count can be short.", "In our tests against measurement (in arXiv:1505.05245 and arXiv:2007.11150), r²SCAN put the d states of Zn and Cd 1.6 to 3.2 eV too high.", "Energies are from the Fermi level, and states are counted down to −12 eV, or −17 for Cd 4d. A shell may have gaps between its marks, so its centre is a mean and needn't be a level. Weight in a distant band can pull a mark far out, and the centre too.", "Densities of states are of both spins, and are converged to about 5%, except beside narrow peaks and in dips. Those at the Fermi level are averaged over about 0.1 eV, so beside a steep edge they take in its tail."], "caution": "Some of these results are doubtful; see the notes after them.", "values": {"filled_shells": {"Cd 4d": {"electrons_per_atom": 9.9, "centre_eV": -8.63, "lower_mark_eV": -9.3, "upper_mark_eV": -7.5}, "O 2p": {"electrons_per_atom": 5.3, "centre_eV": -3.64, "lower_mark_eV": -6.7, "upper_mark_eV": -2.1}}, "states_at_the_fermi_level_per_eV_per_atom": 0.038, "mean_states_per_eV_per_atom_in_ranges_from_the_fermi_level": {"−1.5 to 0 eV": 0.058, "−0.3 to 0 eV": 0.05, "0 to 0.3 eV": 0.029, "0 to 1.5 eV": 0.092}, "shares_at_the_fermi_level_percent": {"O 2p": 23, "Cd 4d": 3, "the rest": 74}, "states_at_the_fermi_level_per_eV_per_atom_of_its_element": {"Cd 4d": 0.003, "O 2p": 0.022}}, "structure": {"cell": {"a": 11.113, "b": 3.244, "c": 8.905, "beta": 92.13}, "sites": [["Li", "4i", 0.4918, 0, 0.2713], ["Cd", "2a", 0, 0, 0], ["Cd", "4i", 0.1465, 0, 0.4734], ["Cd", "4i", 0.267, 0, 0.8439], ["O", "2d", 0, 0.5, 0.5], ["O", "4i", 0.0979, 0, 0.2242], ["O", "4i", 0.3667, 0, 0.0986]], "relaxed_in": "r²SCAN", "starting_structure": "a calculated one from the Alexandria database"}, "ground_state": {"method": "r²SCAN", "program": "our DFT code", "energy_above_hull_meV_per_atom": 48, "magnetic_order": "none"}, "notes_on_the_results": {"notes": ["Within 1.5 eV of the Fermi level the density of states, per eV and atom and averaged over about 0.1 eV, is highest (0.17) at the upper end of that range. Within 1.5 eV of the Fermi level it is lowest (0.027) at +0.20 eV.", "The rest of the states lies in shells that aren't named, such as most elements' outer s, or in no orbital, as between the atoms. At the Fermi level it is so large that the named shells are a poor description. Most metals' empty p shells aren't projected on, so their neighbours' counts and shares take in part of that weight."]}, "run_times": {"this_property": ["Our DFT code, r²SCAN single point with density of states (12 atoms, 484 k-points, 3,528-point k-mesh for the density of states): 64 s on 16 vCPUs (Intel Xeon)."]}}